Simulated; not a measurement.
{"formula": "Cs2Au2TiTe4", "space_group": "C222", "property": "effective masses", "method": {"name": "r²SCAN+rVV10 without spin–orbit coupling or phonons, as the bare bands' conductivity masses, averaged over each edge's carriers at 300 K", "program": "The DFT code and BoltzTraP2 26.3.1", "known_error": "In our tests against HSE06 with spin–orbit coupling, r²SCAN's mean masses were 8% off for the electrons of 12 semiconductors and 13% off for the holes of nine, which were mostly too light."}, "notes": ["A carrier's mass is the harmonic mean over directions.", "The distance to the next band is the least at one k-point, among the states within 0.1 eV of the edge.", "Spin–orbit coupling on its heavy atoms can change the masses markedly.", "Coordinates of k are in the reciprocal axes of the conventional cell.", "The remaining notes are on the crystal's structure and ground state.", "Without spin–orbit coupling, a narrow gap in r²SCAN+rVV10 of a compound of Sb, Te, Hg or Tl can be too wide as well as too narrow."], "values": {"electron_mass_mₑ": 0.74, "electron_masses_by_direction_mₑ": {"along a": 0.54, "along c": 0.82, "along b": 1.1}, "electron_density_of_states_mass_mₑ": 0.74, "effective_density_of_conduction_states_at_300_K_per_cm3": 1.6e+19, "conduction_bottom_at": "zone-boundary point k = (0, 1, 0)", "distance_to_the_next_conduction_band_eV": 0.53, "hole_mass_mₑ": 0.54, "hole_masses_by_direction_mₑ": {"along a": 0.35, "along c": 0.38, "along b": 25}, "hole_density_of_states_mass_mₑ": 1.6, "effective_density_of_valence_states_at_300_K_per_cm3": 5e+19, "valence_top_at": "zone-boundary point k = (0.5, 0.5, 0.5)", "distance_to_the_next_valence_band_eV": 0.3}, "structure": {"cell": {"a": 6.373, "b": 15.081, "c": 6.364}, "sites": [["Cs", "4k", 0.25, 0.25, 0.2618], ["Au", "2a", 0, 0, 0], ["Au", "2c", 0.5, 0, 0.5], ["Ti", "2b", 0, 0.5, 0], ["Te", "8l", 0.238, 0.396, 0.7633]], "relaxed_in": "r²SCAN+rVV10", "starting_structure": "a calculated one from the Open Quantum Materials Database"}, "ground_state": {"method": "r²SCAN+rVV10", "program": "dft", "energy_above_hull_meV_per_atom": 0, "magnetic_order": "none"}, "run_times": {"this_property": ["r²SCAN+rVV10 single point with band energies, 6 runs (9 atoms, 72 k-points): from 8 s (bands at 42 k-points) to 35 s (bands at 320 k-points) on 16 vCPUs, summing to 2.3 min.", "r²SCAN+rVV10 single point with band energies (9 atoms, 72 k-points, bands at 1 k-point): 15 s on 4 vCPUs (Intel Xeon).", "BoltzTraP2, band interpolation and Boltzmann transport (9 atoms, 3 bands, 692 irreducible k-points): 15 s on 4 vCPUs (AMD EPYC).", "Together these used 39 vCPU-minutes."]}}